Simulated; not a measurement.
{"formula": "Ag2BiCl6", "space_group": "P4_2/mnm", "property": "electric field gradients and quadrupole couplings", "method": {"name": "r²SCAN+rVV10", "program": "dft", "known_error": "In our tests on 74 crystals, none a known magnet or with a U, 83 quadrupole couplings lay typically 10% from the measured ones, but small ones can be far off, and in four salts with nearly degenerate d orbitals Fe's Mössbauer splittings were mostly 1.6 to 3 times too large."}, "notes": ["The gradients are for atoms at rest. Vzz is the tensor's principal value of largest size. A coupling is the size of eQVzz/h, for the isotope's tabulated quadrupole moment Q (Stone, IAEA, INDC(NDS)-0833, 2021, and for Bi arXiv:2503.19488). A site's number counts its element's sites in the structure's order. The gradients are calculated with harder PAW data than usual, which can change the gradients at elements other than Bi by about a tenth.", "Spin–orbit coupling is left out, which can move the gradients at and beside Bi. In our tests it moved some heavy elements' by next to nothing, and Bi's in Bi₂Se₃ by over half.", "The gradients are those of the magnetic state, whose order, uneven filling of the orbitals or slight distortion can give a site a gradient or an asymmetry that the structure's symmetry forbids. Where it makes a site's atoms differ, the largest is given. An NQR line leaves out the hyperfine field of that order, which would split it.", "The remaining notes are on the crystal's structure and ground state.", "Without a U, r²SCAN+rVV10 can turn an insulating oxide or halide with moments into a metal.", "r²SCAN+rVV10 can give a metal moments that are too large, or that the real one lacks, and can choose the wrong order."], "caution": "Some of these results are doubtful; see the notes after them.", "values": {"sites": {"Ag": {"Vzz_1e21_V_per_m2": 1.99, "asymmetry": 0.85}, "Bi": {"Vzz_1e21_V_per_m2": 7.52, "asymmetry": 0.42, "Vzz_axis": "at right angles to c", "isotope": "209Bi", "quadrupole_coupling_size_MHz": 76.8, "highest_NQR_line_MHz": 12.6}, "Cl1": {"Vzz_1e21_V_per_m2": -11.9, "asymmetry": 0.86, "isotope": "35Cl", "quadrupole_coupling_size_MHz": 23.6, "highest_NQR_line_MHz": 13.1}, "Cl2": {"Vzz_1e21_V_per_m2": -13.3, "asymmetry": 0.52, "isotope": "35Cl", "quadrupole_coupling_size_MHz": 26.4, "highest_NQR_line_MHz": 13.8}}}, "structure": {"cell": {"a": 6.237, "c": 11.998}, "sites": [["Ag", "4e", 0, 0, 0.3333], ["Bi", "2a", 0, 0, 0], ["Cl", "4f", 0.3055, 0.3055, 0], ["Cl", "8j", 0.2969, 0.2969, 0.3286]], "relaxed_in": "r²SCAN+rVV10", "starting_structure": "a calculated one from the Alexandria database"}, "ground_state": {"method": "r²SCAN+rVV10", "program": "dft", "energy_above_hull_meV_per_atom": 29, "magnetic_order": "ferromagnetic", "kind_of_order_is_decided_in_this_method": false}, "notes_on_the_results": {"notes": ["By Löwdin's projections, Bi's p orbital along the axis of Vzz holds 0.59 electrons, and the two across it 0.61 each on average. These counts move charge from anions to cations, so they compare only between sites with like neighbours, and to about 0.03 electron. In our tests an imbalance of under 0.2 electron followed the gradient poorly.", "At Ag, Cl1 and Cl2, a coarser mesh of k-points may change the gradient by up to a quarter, or by 0.04 × 10²¹ V/m² where it is small.", "Where the asymmetry is near 1, Vzz's sign and axis say little.", "The remaining notes are on the crystal's structure and ground state.", "The magnetic order is undecided, since the lowest states are too close to rank with confidence."]}, "run_times": {"this_property": ["r²SCAN+rVV10 single point with electric field gradients, 2 runs (18 atoms, spin-polarised, 800 eV cutoff): 2.0 min (192 k-points) and 2.3 min (400 k-points) on 16 vCPUs (Intel Xeon).", "r²SCAN+rVV10 single point (18 atoms, 192 k-points, spin-polarised): 64 s on 16 vCPUs (Intel Xeon).", "Together these used 86 vCPU-minutes."]}}